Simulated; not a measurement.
{"material": "amorphous Zr₅₀Hf₄₂La₈ oxide", "nominal_atomic_percent": {"Hf": 14.19, "La": 2.7, "O": 66.22, "Zr": 16.89}, "how_its_cells_were_made": "The learned potential PET-MAD-S 1.6 cooled 6 melts of about 99 atoms (starting temperature 4000 to 4500 K) at 88 to 300 K/ps, with its pressure corrected to DFT's, to 45% of their starting temperature, and then to 300 K in a few ps. VASP, in r²SCAN+rVV10 without spin, then relaxed each glass's atoms and volume at 0 K. Springs kept the hot anions from pairing. So fast a quench leaves more disorder than a real glass has, and the composition may really crystallise or unmix.", "cell": "Number 2 of 6. One cell's values scatter about the glass's.", "atoms_in_the_cell": {"Hf": 14, "La": 4, "O": 66, "Zr": 16}, "structure": {"method": "A learned potential's quench, last relaxed in r²SCAN+rVV10 by our DFT code.", "cubic_cell_side_angstrom": 10.993, "positions_angstrom": {"Hf": [[10.57, 9.41, 4.93], [10.64, 2.23, 2.35], [7.65, 2.22, 4.78], [10.91, 5.36, 0.74], [2.21, 10.46, 6.02], [3.09, 1.53, 8.31], [7.73, 8.43, 5.17], [0.06, 8.63, 1.32], [8.85, 0.05, 7.75], [4.54, 4.45, 9.15], [5.37, 10.14, 7.86], [1.37, 6.89, 9.28], [6.15, 7.07, 8.41], [2.14, 10.23, 9.93]], "La": [[7.96, 3.36, 0.42], [4.54, 8.47, 0.38], [7.71, 10.88, 2.22], [0.04, 2.63, 6.15]], "O": [[4.89, 6.34, 9.77], [8.85, 9.55, 3.91], [2.06, 8.1, 1.31], [9.68, 4.23, 2.14], [7.69, 6.54, 4.09], [1.06, 8.63, 6.09], [1.43, 5.19, 10.29], [4.04, 4.14, 0.15], [6.75, 7.39, 0.97], [8.33, 4.16, 4.73], [10.43, 6.74, 2.23], [5.14, 5.48, 7.32], [6.28, 8.75, 3.66], [4.79, 2.59, 7.76], [3.34, 0.7, 4.26], [1.56, 4.56, 1.82], [3.12, 2.12, 1.42], [10.54, 1.04, 8.18], [7.98, 7.04, 9.35], [6.33, 2.03, 1.53], [9.1, 9.55, 6.48], [8.52, 1.8, 6.49], [10.62, 4.76, 7.19], [6.28, 3.66, 9.69], [2.25, 6.36, 7.45], [8.5, 2.13, 9.38], [2.01, 10.58, 7.94], [0.1, 2.89, 0.34], [4.15, 0.04, 9.21], [9.22, 1.32, 0.95], [8.93, 10.33, 9.59], [9.15, 1.7, 3.59], [10.97, 7.25, 10.79], [2.78, 3.43, 9.01], [0.19, 5.02, 4.69], [2.83, 4.04, 5.71], [5.21, 6.16, 4.8], [1.69, 1.35, 9.94], [2.26, 1.72, 6.51], [6.37, 9.61, 6.07], [2.65, 8.33, 9.65], [10.73, 7.09, 8.09], [3.9, 9.68, 2.79], [9.14, 9.19, 1.16], [9.91, 7.29, 5.13], [6.31, 0.81, 4.18], [6.53, 9.94, 0.55], [7.4, 6.96, 6.68], [9.51, 4.91, 10.29], [0.78, 9.02, 3.29], [4.19, 6.95, 2.31], [0.94, 2.74, 3.86], [6.04, 3.21, 5.63], [4.27, 0.17, 6.45], [3.96, 3.42, 3.59], [6.34, 4.72, 2.11], [2.28, 6.48, 4.6], [6.2, 8.9, 9.26], [0.71, 0.56, 2.06], [7.76, 4.49, 7.55], [4.68, 8.14, 7.39], [3.47, 8.84, 5.17], [3.19, 10.49, 0.56], [6.84, 0.5, 7.98], [0.33, 10.13, 10.76], [0.44, 0.16, 5.33]], "Zr": [[6.12, 6.67, 2.68], [3.81, 6.81, 6.16], [4.02, 2.47, 5.47], [7.02, 2.6, 8.11], [0.52, 6.49, 6.21], [9.53, 5.65, 3.72], [10.39, 0.97, 10.24], [6.78, 5.23, 5.73], [2.08, 4.43, 3.82], [2.11, 3.25, 10.96], [5.04, 10.2, 4.53], [7.87, 8.77, 10.66], [2.69, 8.05, 3.21], [9.23, 5.63, 8.47], [4.9, 3.31, 1.79], [2.66, 0.39, 2.27]]}}, "density": {"method": "The volume that VASP's r²SCAN+rVV10 gave after the learned potential's quench.", "known_error": "It was 4% from the measured density (root mean square) in 45 oxide glasses and dense films.", "g_per_cm3": 6.96}, "thermal_conductivity": {"method": "Calculated by the harmonic theory of Allen and Feldman, in r²SCAN+rVV10 without spin, by our plane-wave PAW DFT code. That relaxed the cell's atoms again at its volume, to 0.003 eV/Å, and found its force constants by perturbation theory, at 500 eV and Γ. They were interpolated to 4×4×4 wavevectors, with the long-ranged forces of the Born charges. A mode's diffusivity sums its couplings to the others by the heat flux, and we gave that sum's delta function a Gaussian's standard deviation of 1.1 meV, which is four spacings of the lower half of the modes. The modes have Bose–Einstein statistics, and the structure is frozen at every temperature. Anharmonicity, the long free paths of sound waves, any electrons' heat and a film's interfaces are left out.", "known_error": "It usually reads low, and it failed its check on films. For about 55 bulk oxide glasses at room temperature, it gave a median 0.8 of the measured value, and 0.65 to 1.1 for eight in ten. About a quarter of those were measured as diffusivities, which we multiplied by our own heat capacities. For 19 oxide and nitride films the median was 0.8 too, but that range was 0.5 to 1.6, and it predicted the changes between one laboratory's films no better than assuming none. In–Zn and In–Ga–Zn oxides read 0.45 to 0.75, and no oxide of Hf or Zr could be checked. Other temperatures are nearly unchecked, and the cold values can be much lower still, as Si₃N₄'s was at 100 K.", "at_300_k_w_per_m_k": 0.841, "along_x_y_and_z_at_300_k_w_per_m_k": [0.846, 0.81, 0.867], "by_temperature_w_per_m_k": {"100 K": 0.419, "150 K": 0.58, "200 K": 0.698, "250 K": 0.782, "300 K": 0.841, "400 K": 0.914, "500 K": 0.954, "600 K": 0.978}}, "dielectric_response": {"method": "Perturbation theory in r²SCAN+rVV10 by our DFT code, on a shifted 2×2×2 mesh, with the ions' part from the harmonic modes at Γ. One soft mode can dominate that part in a cell.", "known_error": "These weren't themselves checked against measurements. In 356 oxide cells both constants were a median 2% above those of a method in VASP, whose static constant erred by about 25% against measured oxides. That one was 1.6 to 1.8 times too high for five of nine films with much La or Zr, and only 0.4 to 0.6 of the four highest measured constants, those of Nb₂O₅, SrTa₂O₆, LaLuO₃ and a bismuth borate.", "electronic_dielectric_constant": 4.37, "static_dielectric_constant": 19.2, "mean_born_charges_e": {"Hf": 4.91, "La": 4.34, "O": -2.53, "Zr": 5.06}}, "notes_on_the_results": {"remarks": ["2 of the 6 melts showed Bragg peaks at first, and ended amorphous only when cooled again, faster."]}, "run_times": ["r²SCAN+rVV10 relaxation, perturbation theory with a field and Allen–Feldman sums in our DFT code (100 atoms): 654 s on 16 vCPUs (AMD EPYC)."]}